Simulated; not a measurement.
{"formula": "Sr2In3Al", "space_group": "Cm", "property": "orbital make-up of the electronic states", "method": {"name": "r²SCAN, with Löwdin's projections of the states", "program": "our DFT code", "known_error": "In our tests on 61 crystals, our DFT code and VASP agreed within 0.05 eV on a centre and 1 point on a share nine times in ten, but another choice of orbitals often changes a share by 10 to 60% of itself, and typically moves a centre by 0.1 eV, or by 0.3 for an early metal's d and 0.7 for a metal's p."}, "notes": ["Our DFT code projects the states on free atoms' orbitals, made orthogonal by Löwdin's method, and our own script averages over energy, so counts and shares are approximate.", "A shell's centre is the mean energy of the middle 80% of its filled states, over all its element's atoms, and its marks are the means around their 10% and 90% points. Its count includes its share of the bonds, so a formally empty shell has one too.", "Energies are from the Fermi level, and states are counted down to −17 eV. A shell may have gaps between its marks, so its centre is a mean and needn't be a level. Weight in a distant band can pull a mark far out, and the centre too.", "Densities of states are of both spins, and are converged to about 5%, except beside narrow peaks and in dips. Those at the Fermi level are averaged over about 0.1 eV, so beside a steep edge they take in its tail.", "The rest of the states lies in shells that aren't named, such as most elements' outer s, or in no orbital, as between the atoms. Most metals' empty p shells aren't projected on, so their neighbours' counts and shares take in part of that weight.", "The empty d shell of Sr is projected on for the shares, and not for the counts.", "The d shell of Sr is wide enough to take in part of the neighbours' states, so its weight at the Fermi level can be too high.", "These states are calculated without spin–orbit coupling, which would split In 5p."], "caution": "The crystal's structure or ground state is in some doubt; see the notes after the results.", "structure": {"cell": {"a": 11.653, "b": 5.027, "c": 8.132, "beta": 133.9}, "sites": [["Sr", "2a", 0, 0, 0], ["Sr", "2a", 0.0887, 0, 0.5905], ["In", "2a", 0.3757, 0, 0.5647], ["In", "2a", 0.3933, 0, 0.1974], ["In", "2a", 0.706, 0, 0.0261], ["Al", "2a", 0.7081, 0, 0.3912]], "relaxed_in": "r²SCAN", "starting_structure": "a calculated one from the Alexandria database"}, "values": {"filled_shells": {"In 5s": {"electrons_per_atom": 1.2, "centre_eV": -6.04, "lower_mark_eV": -8.1, "upper_mark_eV": -2.7}, "In 5p": {"electrons_per_atom": 2.5, "centre_eV": -2.56, "lower_mark_eV": -6.2, "upper_mark_eV": -0.8}, "Al 3p": {"electrons_per_atom": 2.5, "centre_eV": -2.67, "lower_mark_eV": -6.4, "upper_mark_eV": -0.8}}, "states_at_the_fermi_level_per_eV_per_atom": 0.26, "mean_states_per_eV_per_atom_in_ranges_from_the_fermi_level": {"−1.5 to 0 eV": 0.38, "−0.3 to 0 eV": 0.2, "0 to 0.3 eV": 0.36, "0 to 1.5 eV": 0.56}, "shares_at_the_fermi_level_percent": {"In 5p": 35, "Sr 4d": 32, "Al 3p": 13, "In 5s": 9, "the rest": 11}, "states_at_the_fermi_level_per_eV_per_atom_of_its_element": {"Sr 4d": 0.24, "In 5s": 0.048, "In 5p": 0.18, "Al 3p": 0.21}}, "ground_state": {"method": "r²SCAN", "program": "our DFT code", "energy_above_hull_meV_per_atom": 21, "magnetic_order": "none"}, "notes_on_the_results": {"notes": ["Within 1.5 eV of the Fermi level the density of states, per eV and atom and averaged over about 0.1 eV, is highest (0.71) at +1.45 eV. Within 1.5 eV of the Fermi level it is lowest (0.19) at −0.20 eV.", "The remaining notes are on the crystal's structure and ground state.", "Another structure of this formula, one from the Materials Project in space group P3m1, lies 5 meV per atom below the crystal."]}, "run_times": {"this_property": ["Our DFT code, r²SCAN single point with density of states, 2 runs (6 atoms, 8×8×8 k-mesh, 15×15×15 k-mesh for the density of states): 73 to 94 s each on 16 vCPUs.", "Of these, the runs added for the analysis of the shells (methods run: r²SCAN) used 25 vCPU-minutes.", "Of these, the runs added for the analysis of the Fermi level (methods run: r²SCAN) used 19 vCPU-minutes.", "A calculation may also rest on runs that weren't added for it."]}}